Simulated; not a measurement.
{"formula": "Ti4CrCo3", "space_group": "P4/mmm", "property": "Bader charges", "method": {"name": "r²SCAN, with Bader's analysis of the density", "program": "our DFT code", "known_error": "In our tests on over 100 crystals, our DFT code's and VASP's mean charges of an element differed by 0.01 e in the median, and by about 0.3 e at most, in perchlorates, where our DFT code's match a calculation with all the electrons."}, "notes": ["Sites are numbered by element in the order of the structure's list, and are given only where an element's atoms differ by 0.05 e or more.", "A Bader charge is not an oxidation state: in a salt it's usually smaller, and in an alloy it also counts how the atoms share the space.", "Our own script averages the atoms' charges, and gives any maximum of the density on a bond between two like atoms of a non-metal or metalloid to those atoms.", "Electrons between the atoms, as in an electride, count as an atom's unless the density has a maximum there.", "The remaining notes are on the crystal's structure and ground state.", "r²SCAN puts the magnetic metals Cr, Fe and Co too low in energy beside many of their compounds, so one that has been made can seem unstable, most of all where that element is among its competing phases.", "r²SCAN can give a metal moments that are too large, or that the real one lacks, and can choose the wrong order."], "values": {"mean_charges_e": {"Ti": 1.22, "Cr": -0.93, "Co": -1.32}, "charges_of_unlike_sites_e": {"Ti1": 1.11, "Ti2": 1.32}, "mean_basin_volumes_Å3": {"Ti": 10.2, "Cr": 17.0, "Co": 16.9}}, "structure": {"cell": {"a": 2.991, "c": 12.133}, "sites": [["Ti", "2g", 0, 0, 0.1293], ["Ti", "2g", 0, 0, 0.3765], ["Cr", "1c", 0.5, 0.5, 0], ["Co", "1d", 0.5, 0.5, 0.5], ["Co", "2h", 0.5, 0.5, 0.2559]], "relaxed_in": "r²SCAN", "starting_structure": "a calculated one from the Alexandria database"}, "ground_state": {"method": "r²SCAN", "program": "our DFT code", "energy_above_hull_meV_per_atom": 18, "magnetic_order": "ferrimagnetic"}, "run_times": {"this_property": ["Our DFT code, r²SCAN single point with Bader charges (8 atoms, 864 k-points, spin-polarised): 94 s on 4 vCPUs (AMD EPYC)."]}}